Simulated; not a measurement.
{"series": "Ions by the loss of Me from BH₃₋ₙMeₙ, in the gas", "what_changes": "the number of H ligands that Me replaces, n", "about": "These values are gathered from the members' own records, and the series may have further members that aren't given here. A pair of members is compared in the methods that have both. The methods disagree on it if two put it in opposite orders, each by more than any stated margin, and it's otherwise too close to tell if one is within that margin. Signs are counted likewise. A percentage is null where the mean size is within the margin. Agreement between methods doesn't show that they're right.", "quantities": [{"quantity": "the threshold at 0 K of dissociative attachment, with the electron on what is lost, in eV", "methods_and_checks": ["A threshold is the least energy that an electron has to bring for the parts at rest, with no barrier or resonance calculated, and a negative one means that the step gives out energy. Single points in PySCF, in a triple-zeta basis with diffuse functions (quadruple zeta for CCSD(T)), on ωB97X-D3(BJ) structures, with a shared spin–orbit shift and, unless the value is vertical, zero-point energy. A member may never have been made. Each ion has the lowest form that any start reached. Other isomers weren't searched for, and may lie lower. Thresholds of attachment aren't checked against measurements."], "members": [{"member": "e⁻ + BH2Me → BH2 + CH3⁻", "ωB97M-V": 4.52, "PBE0-D3(BJ)": 4.49, "r²SCAN-D4": 4.34, "B2GP-PLYP-D3(BJ)": 4.44, "CCSD(T)": 4.41}, {"member": "e⁻ + BHMe2 → BHMe + CH3⁻", "ωB97M-V": 4.47, "PBE0-D3(BJ)": 4.43, "r²SCAN-D4": 4.27, "B2GP-PLYP-D3(BJ)": 4.41, "CCSD(T)": 4.37}, {"member": "e⁻ + BMe3 → BMe2 + CH3⁻", "ωB97M-V": 4.43, "PBE0-D3(BJ)": 4.37, "r²SCAN-D4": 4.2, "B2GP-PLYP-D3(BJ)": 4.37, "CCSD(T)": 4.35}], "agreement": {"margin": 0.05, "all methods": {"on_each_member's_sign": {"agree": 3, "disagree": 0}, "on_each_pair's_order": {"agree": 1, "disagree": 0, "too_close_to_tell": 2}}, "PBE0-D3(BJ) against ωB97M-V": {"on_each_member's_sign": {"agree": 3, "disagree": 0}, "on_each_pair's_order": {"agree": 1, "disagree": 0, "too_close_to_tell": 2}, "mean_difference": -0.0433, "mean_absolute_difference_as_percent_of_the_mean_size": 1.0, "mean_absolute_difference_in_changes_between_members_as_percent_of_their_mean_size": 33.3}, "r²SCAN-D4 against ωB97M-V": {"on_each_member's_sign": {"agree": 3, "disagree": 0}, "on_each_pair's_order": {"agree": 1, "disagree": 0, "too_close_to_tell": 2}, "mean_difference": -0.203, "mean_absolute_difference_as_percent_of_the_mean_size": 4.5, "mean_absolute_difference_in_changes_between_members_as_percent_of_their_mean_size": 55.6}, "B2GP-PLYP-D3(BJ) against ωB97M-V": {"on_each_member's_sign": {"agree": 3, "disagree": 0}, "on_each_pair's_order": {"agree": 1, "disagree": 0, "too_close_to_tell": 2}, "mean_difference": -0.0667, "mean_absolute_difference_as_percent_of_the_mean_size": 1.5, "mean_absolute_difference_in_changes_between_members_as_percent_of_their_mean_size": 22.2}, "CCSD(T) against ωB97M-V": {"on_each_member's_sign": {"agree": 3, "disagree": 0}, "on_each_pair's_order": {"agree": 1, "disagree": 0, "too_close_to_tell": 2}, "mean_difference": -0.0967, "mean_absolute_difference_as_percent_of_the_mean_size": 2.2, "mean_absolute_difference_in_changes_between_members_as_percent_of_their_mean_size": 33.3}}}, {"quantity": "the threshold at 0 K of dissociative ionisation, in eV", "methods_and_checks": ["A threshold is the least energy that an electron has to bring for the parts at rest, with no barrier or resonance calculated, and a negative one means that the step gives out energy. Single points in PySCF, in a triple-zeta basis with diffuse functions (quadruple zeta for CCSD(T)), on ωB97X-D3(BJ) structures, with a shared spin–orbit shift and, unless the value is vertical, zero-point energy. A member may never have been made. Each ion has the lowest form that any start reached. Other isomers weren't searched for, and may lie lower. The check that follows covers only the members that are marked as within it. On 16 measured thresholds of dissociative ionisation (of halomethanes, three hydrides and three carbonyls), ωB97M-V is off by a mean of 0.25 eV (2.1%), which passes the limit of 3% that was set beforehand, as do its trends."], "members": [{"member": "e⁻ + BH2Me → BH2⁺ + CH3 + 2 e⁻", "ωB97M-V": 12.73, "PBE0-D3(BJ)": 12.85, "r²SCAN-D4": 12.75, "B2GP-PLYP-D3(BJ)": 12.6, "CCSD(T)": 12.67}, {"member": "e⁻ + BHMe2 → BHMe⁺ + CH3 + 2 e⁻", "ωB97M-V": 11.37, "PBE0-D3(BJ)": 11.43, "r²SCAN-D4": 11.27, "B2GP-PLYP-D3(BJ)": 11.31, "CCSD(T)": 11.4}, {"member": "e⁻ + BMe3 → BMe2⁺ + CH3 + 2 e⁻", "ωB97M-V": 10.35, "PBE0-D3(BJ)": 10.37, "r²SCAN-D4": 10.18, "B2GP-PLYP-D3(BJ)": 10.31, "CCSD(T)": 10.47}], "agreement": {"margin": 0.05, "all methods": {"on_each_member's_sign": {"agree": 3, "disagree": 0}, "on_each_pair's_order": {"agree": 3, "disagree": 0}}, "PBE0-D3(BJ) against ωB97M-V": {"on_each_member's_sign": {"agree": 3, "disagree": 0}, "on_each_pair's_order": {"agree": 3, "disagree": 0}, "mean_difference": 0.0667, "mean_absolute_difference_as_percent_of_the_mean_size": 0.6, "mean_absolute_difference_in_changes_between_members_as_percent_of_their_mean_size": 4.2}, "r²SCAN-D4 against ωB97M-V": {"on_each_member's_sign": {"agree": 3, "disagree": 0}, "on_each_pair's_order": {"agree": 3, "disagree": 0}, "mean_difference": -0.0833, "mean_absolute_difference_as_percent_of_the_mean_size": 0.8, "mean_absolute_difference_in_changes_between_members_as_percent_of_their_mean_size": 8.0}, "B2GP-PLYP-D3(BJ) against ωB97M-V": {"on_each_member's_sign": {"agree": 3, "disagree": 0}, "on_each_pair's_order": {"agree": 3, "disagree": 0}, "mean_difference": -0.0767, "mean_absolute_difference_as_percent_of_the_mean_size": 0.7, "mean_absolute_difference_in_changes_between_members_as_percent_of_their_mean_size": 3.8}, "CCSD(T) against ωB97M-V": {"on_each_member's_sign": {"agree": 3, "disagree": 0}, "on_each_pair's_order": {"agree": 3, "disagree": 0}, "mean_difference": 0.03, "mean_absolute_difference_as_percent_of_the_mean_size": 0.6, "mean_absolute_difference_in_changes_between_members_as_percent_of_their_mean_size": 7.6}}}, {"quantity": "the threshold at 0 K of dissociative attachment, with the electron on what remains, in eV", "methods_and_checks": ["A threshold is the least energy that an electron has to bring for the parts at rest, with no barrier or resonance calculated, and a negative one means that the step gives out energy. Single points in PySCF, in a triple-zeta basis with diffuse functions (quadruple zeta for CCSD(T)), on ωB97X-D3(BJ) structures, with a shared spin–orbit shift and, unless the value is vertical, zero-point energy. A member may never have been made. Each ion has the lowest form that any start reached. Other isomers weren't searched for, and may lie lower. Thresholds of attachment aren't checked against measurements."], "members": [{"member": "e⁻ + BH2Me → BH2⁻ + CH3", "note": "The singlet of BH2⁻ lies too close to its triplet to be sure of its spin.", "ωB97M-V": 4.3, "PBE0-D3(BJ)": 4.02, "r²SCAN-D4": 3.72, "B2GP-PLYP-D3(BJ)": 4.25, "CCSD(T)": 4.2}, {"member": "e⁻ + BHMe2 → BHMe⁻ + CH3", "ωB97M-V": 4.48, "PBE0-D3(BJ)": 4.49, "r²SCAN-D4": 4.32, "B2GP-PLYP-D3(BJ)": 4.48, "CCSD(T)": 4.34}, {"member": "e⁻ + BMe3 → BMe2⁻ + CH3", "ωB97M-V": 4.43, "PBE0-D3(BJ)": 4.41, "r²SCAN-D4": 4.23, "B2GP-PLYP-D3(BJ)": 4.36, "CCSD(T)": 4.24}], "agreement": {"margin": 0.05, "all methods": {"on_each_member's_sign": {"agree": 3, "disagree": 0}, "on_each_pair's_order": {"agree": 1, "disagree": 0, "too_close_to_tell": 2}}, "PBE0-D3(BJ) against ωB97M-V": {"on_each_member's_sign": {"agree": 3, "disagree": 0}, "on_each_pair's_order": {"agree": 2, "disagree": 0, "too_close_to_tell": 1}, "mean_difference": -0.0967, "mean_absolute_difference_as_percent_of_the_mean_size": 2.3, "mean_absolute_difference_in_changes_between_members_as_percent_of_their_mean_size": 161.1}, "r²SCAN-D4 against ωB97M-V": {"on_each_member's_sign": {"agree": 3, "disagree": 0}, "on_each_pair's_order": {"agree": 2, "disagree": 0, "too_close_to_tell": 1}, "mean_difference": -0.313, "mean_absolute_difference_as_percent_of_the_mean_size": 7.1, "mean_absolute_difference_in_changes_between_members_as_percent_of_their_mean_size": 233.3}, "B2GP-PLYP-D3(BJ) against ωB97M-V": {"on_each_member's_sign": {"agree": 3, "disagree": 0}, "on_each_pair's_order": {"agree": 2, "disagree": 0, "too_close_to_tell": 1}, "mean_difference": -0.04, "mean_absolute_difference_as_percent_of_the_mean_size": 0.9, "mean_absolute_difference_in_changes_between_members_as_percent_of_their_mean_size": 38.9}, "CCSD(T) against ωB97M-V": {"on_each_member's_sign": {"agree": 3, "disagree": 0}, "on_each_pair's_order": {"agree": 1, "disagree": 0, "too_close_to_tell": 2}, "mean_difference": -0.143, "mean_absolute_difference_as_percent_of_the_mean_size": 3.3, "mean_absolute_difference_in_changes_between_members_as_percent_of_their_mean_size": 50.0}}}]}